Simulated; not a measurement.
{"material": "amorphous SiO₂/largely crystalline HfO₂ with an oxide layer of 50% Mg and 50% U", "family": "dipole layers between amorphous silica and largely crystalline hafnia", "design": {"dopant": "U", "codopant": "Mg", "share": 50}, "added_cations_1e14_per_cm2": {"Mg": 3.63, "U": 3.63}, "method": "Learned potentials made this structure. NEP89 quenched the two films, and PET-MAD relaxed them, and then, with every mass set to 25 u, melted the middle of the stack at 5000 K, held it at 3200 K for 4.5 ps, cooled it to 1400 K in 9 ps and then to 100 K, and relaxed it. r²SCAN at 500 eV (PAW, Γ point, dipole correction) then relaxed it for up to 12 steps, towards 0.12 eV/Å. Atoms tagged 0 stayed where the potentials put them, and those tagged 2 moved as one body. The undoped stacks' and crystalline oxides' values were calculated beforehand in the DFT code, with the same PAW files. A threshold shift is the vacuum step of a blank, which is the same stack with a layer of HfO₂, less this stack's.", "check_against_measurements": "This method missed its check: for six elements, differences between mean shifts were 0.32 V off, where 0.25 was allowed and predicting no change gives 0.44. That supports a large change's direction, and not its size. The other quantities are unchecked. No measured shift was compared for U.", "limits": "There is no silicon channel, gate metal or fixed charge, and the layer was put at the interface by hand. The potentials have no explicit long-range electrostatics. PET-MAD's energies favour large dipoles more than r²SCAN's do, so it probably exaggerates differences between layers. The slab's free faces can set its gap. The melt's height is fixed by an assumed volume for each oxide, which the added thickness mostly repeats.", "note": "This is one small glass. Its step scatters from glass to glass by 0.6 to 1.2 V, depending on the layer, so only the mean of many is a prediction. A state's shares are as the DFT code divides it among the atoms, and another division would give other shares.", "zero_of_the_shifts": "The blank only adds HfO₂ to HfO₂, which should shift nothing, yet its vacuum step lies 0.26 ± 0.05 V from that of the stack with no layer, for an unknown cause. So the zero of these shifts is unsure by about that much, and those from the blank were mostly more negative than the measured ones.", "threshold_shift_of_all_cells_V": {"mean": -0.366, "standard_error": 0.068, "cells": 126, "mean_from_the_stack_with_no_layer": -0.092}, "r2SCAN": {"vacuum_step_hafnia_less_silica_eV": -1.097, "slab_gap_eV": 1.283, "highest_filled_state_shares": {"Si": 0.0, "O": 0.95, "Hf": 0.04, "Mg": 0.0, "U": 0.0}, "lowest_empty_state_shares": {"Si": 0.0, "O": 0.12, "Hf": 0.01, "Mg": 0.0, "U": 0.88}, "threshold_shift_V": -0.924, "largest_force_left_eV_per_angstrom": 0.089, "dopants": {"Mg": {"effective_coordination_number": 3.91, "oxygen_bond_angstrom": 2.01, "share_of_its_oxygens_on_Si": 0.25, "share_of_its_oxygens_on_Hf": 0.56}, "U": {"effective_coordination_number": 4.6, "oxygen_bond_angstrom": 2.014, "share_of_its_oxygens_on_Si": 0.14, "share_of_its_oxygens_on_Hf": 0.57}}, "Si_O_Si_bridges": 44, "oxygens_on_one_Si": 8, "O_O_bonds": 0}, "structure_from_the_learned_potentials": {"cell_angstrom": [10.5, 10.5, 29.0], "elements": "Si O O Si O O Si O O O O O O O O O O O Si Si O Si O O O O Si Si O O Si O O Si Si O Si O Si Si O O O O Si Si O O O O O O O Si Si O O O Si Si Si O O Si O O O Si O O O Si O Hf Hf O Hf O O O Hf O O Hf O O O O O O Hf Hf Hf O O O O Hf O Hf Hf O O Hf Hf O O Hf O Hf Hf O Hf O Hf O Hf O O O O O Hf O O Hf O O O Hf O O O O O O O O O O O Hf O Hf Mg O Mg O O U Mg U O U O O O U O O O Mg O O O O O O", "tags": "110110010111001001101111011001000100010100000111100100100011011010001010111222122112212221121211222211121221122221121111221122121121211221221112111111111111111111111111", "positions_angstrom": [[5.415, 9.546, 10.815], [3.456, 6.78, 9.715], [6.627, 9.704, 5.38], [9.316, 2.148, 12.077], [9.378, 5.913, 11.306], [6.718, 4.893, 7.574], [4.509, 2.993, 8.287], [5.901, 2.893, 9.1], [7.6, 8.615, 7.672], [10.405, 0.929, 12.14], [4.373, 5.547, 11.836], [9.185, 9.164, 9.831], [5.556, 5.339, 5.237], [1.045, 4.351, 5.898], [4.124, 9.932, 9.909], [8.348, 3.036, 8.237], [1.243, 9.675, 5.511], [7.381, 4.651, 10.216], [2.186, 7.134, 13.366], [0.204, 8.68, 6.287], [5.322, 7.993, 11.193], [6.958, 0.344, 12.951], [3.83, 0.304, 15.199], [9.514, 7.066, 13.879], [4.457, 6.346, 7.356], [7.836, 1.435, 12.112], [4.064, 6.952, 11.225], [7.862, 9.688, 6.457], [9.864, 2.401, 6.2], [1.011, 4.767, 10.293], [4.021, 10.445, 8.397], [7.293, 3.114, 5.789], [2.915, 6.08, 5.264], [0.672, 3.233, 9.884], [3.371, 5.82, 8.419], [4.822, 3.277, 6.708], [7.117, 3.914, 8.818], [1.113, 10.02, 10.208], [1.555, 5.878, 6.153], [7.796, 5.994, 11.025], [3.652, 4.265, 8.836], [3.831, 10.454, 5.276], [1.917, 5.953, 7.734], [3.85, 1.557, 8.486], [6.113, 4.17, 6.235], [1.294, 0.71, 11.291], [6.717, 9.729, 9.883], [3.086, 7.829, 12.223], [4.801, 2.934, 13.331], [1.891, 1.73, 6.129], [5.171, 9.845, 7.415], [1.654, 2.102, 10.529], [8.015, 0.734, 6.945], [0.844, 2.901, 6.634], [0.448, 6.103, 11.033], [9.223, 9.119, 5.779], [2.683, 10.059, 7.561], [0.941, 3.118, 8.247], [0.236, 8.86, 9.507], [7.754, 8.643, 9.301], [2.395, 0.167, 6.074], [2.96, 6.216, 14.46], [0.654, 7.411, 10.094], [8.362, 2.306, 6.766], [5.599, 0.002, 12.109], [4.749, 7.971, 5.357], [0.517, 7.113, 5.896], [4.431, 6.442, 5.742], [7.524, 7.177, 9.943], [0.293, 8.938, 7.894], [9.724, 2.915, 10.669], [5.069, 9.499, 5.816], [5.179, 0.354, 20.024], [8.865, 3.625, 18.207], [5.707, 9.061, 19.361], [3.689, 9.117, 21.944], [4.806, 7.368, 22.233], [6.171, 0.365, 23.705], [6.137, 8.1, 15.019], [3.687, 5.622, 21.944], [4.804, 0.367, 22.23], [2.717, 1.755, 18.55], [4.915, 3.936, 20.099], [7.47, 9.111, 23.333], [3.689, 2.119, 21.942], [4.813, 7.347, 20.079], [8.939, 5.614, 21.944], [6.215, 2.111, 21.746], [8.614, 0.361, 23.755], [7.73, 5.788, 15.431], [1.207, 8.814, 19.686], [2.221, 9.115, 23.337], [0.394, 8.585, 16.101], [3.365, 3.869, 23.756], [1.388, 7.042, 16.797], [6.753, 7.152, 17.998], [8.614, 3.86, 23.754], [4.804, 3.87, 22.23], [8.619, 7.363, 23.761], [7.466, 2.11, 23.331], [2.023, 10.498, 14.321], [9.053, 3.333, 16.167], [10.336, 1.985, 18.018], [2.218, 2.118, 23.332], [3.382, 0.237, 17.514], [0.922, 3.868, 23.706], [8.941, 9.111, 21.944], [9.047, 0.423, 18.683], [5.135, 9.621, 17.494], [10.058, 7.363, 22.236], [10.054, 3.862, 22.231], [0.97, 9.106, 21.753], [7.469, 5.612, 23.333], [2.113, 6.919, 19.571], [8.666, 7.595, 18.294], [3.37, 7.37, 23.763], [0.6, 5.562, 19.548], [1.745, 10.09, 16.485], [6.961, 4.153, 17.889], [10.364, 10.198, 14.788], [6.217, 9.109, 21.749], [6.177, 7.363, 23.707], [1.257, 2.464, 19.575], [1.604, 8.423, 14.255], [6.172, 3.866, 23.704], [2.218, 5.618, 23.336], [3.041, 3.438, 15.768], [0.965, 2.111, 21.748], [10.063, 3.775, 20.042], [6.169, 5.547, 16.849], [6.216, 5.613, 21.748], [2.377, 0.345, 12.427], [0.967, 5.612, 21.751], [5.045, 1.859, 16.873], [1.182, 1.847, 14.806], [3.365, 0.369, 23.755], [8.938, 2.11, 21.94], [1.086, 4.446, 17.844], [0.927, 7.362, 23.712], [0.923, 0.367, 23.706], [7.879, 1.977, 19.091], [3.849, 5.531, 19.605], [10.079, 7.39, 20.059], [10.055, 0.362, 22.231], [5.655, 9.921, 15.622], [2.226, 4.22, 20.0], [9.264, 4.684, 14.599], [1.123, 6.265, 12.497], [9.291, 5.658, 18.352], [4.867, 2.469, 15.103], [5.97, 2.243, 19.743], [2.178, 5.199, 16.195], [8.934, 8.07, 16.342], [9.898, 1.571, 15.529], [7.758, 9.342, 19.115], [10.351, 9.089, 18.125], [8.615, 0.552, 16.632], [7.823, 7.588, 14.3], [7.117, 6.053, 12.516], [9.361, 3.001, 13.468], [4.159, 5.544, 17.593], [5.476, 4.944, 13.184], [5.501, 4.548, 15.176], [7.774, 9.461, 13.238], [0.039, 0.347, 20.08], [6.482, 0.87, 14.445], [2.844, 9.531, 18.982], [0.602, 4.941, 15.131]]}, "structure_after_r2SCAN": {"cell_angstrom": [10.5, 10.5, 29.0], "elements": "Si O O Si O O Si O O O O O O O O O O O Si Si O Si O O O O Si Si O O Si O O Si Si O Si O Si Si O O O O Si Si O O O O O O O Si Si O O O Si Si Si O O Si O O O Si O O O Si O Hf Hf O Hf O O O Hf O O Hf O O O O O O Hf Hf Hf O O O O Hf O Hf Hf O O Hf Hf O O Hf O Hf Hf O Hf O Hf O Hf O O O O O Hf O O Hf O O O Hf O O O O O O O O O O O Hf O Hf Mg O Mg O O U Mg U O U O O O U O O O Mg O O O O O O", "tags": "110110010111001001101111011001000100010100000111100100100011011010001010111222122112212221121211222211121221122221121111221122121121211221221112111111111111111111111111", "positions_angstrom": [[5.458, 9.489, 10.743], [3.426, 6.796, 9.696], [6.627, 9.704, 5.38], [9.35, 2.091, 11.912], [9.486, 5.814, 11.341], [6.718, 4.893, 7.574], [4.509, 2.993, 8.287], [5.892, 2.915, 9.122], [7.6, 8.615, 7.672], [10.472, 0.913, 12.044], [4.473, 5.494, 11.707], [9.231, 9.299, 9.814], [5.556, 5.339, 5.237], [1.045, 4.351, 5.898], [4.144, 9.903, 9.897], [8.348, 3.036, 8.237], [1.243, 9.675, 5.511], [7.43, 4.666, 10.195], [2.297, 7.196, 13.24], [0.204, 8.68, 6.287], [5.451, 7.908, 11.013], [7.045, 0.292, 12.795], [3.936, 0.407, 15.024], [9.743, 7.188, 13.91], [4.457, 6.346, 7.356], [7.878, 1.372, 11.908], [4.168, 6.915, 11.139], [7.862, 9.688, 6.457], [9.864, 2.401, 6.2], [1.094, 4.772, 10.247], [4.021, 10.445, 8.397], [7.293, 3.114, 5.789], [2.915, 6.08, 5.264], [0.742, 3.241, 9.854], [3.371, 5.82, 8.419], [4.822, 3.277, 6.708], [7.117, 3.914, 8.818], [1.208, 10.025, 10.148], [1.555, 5.878, 6.153], [7.931, 5.992, 10.964], [3.652, 4.265, 8.836], [3.831, 10.454, 5.276], [1.917, 5.953, 7.734], [3.85, 1.557, 8.486], [6.113, 4.17, 6.235], [1.385, 0.719, 11.223], [6.765, 9.754, 9.849], [3.283, 7.846, 12.159], [5.044, 2.83, 13.158], [1.891, 1.73, 6.129], [5.171, 9.845, 7.415], [1.734, 2.132, 10.507], [8.015, 0.734, 6.945], [0.844, 2.901, 6.634], [0.526, 6.104, 10.969], [9.223, 9.119, 5.779], [2.683, 10.059, 7.561], [0.941, 3.118, 8.247], [0.26, 8.902, 9.493], [7.832, 8.692, 9.283], [2.395, 0.167, 6.074], [3.016, 6.267, 14.363], [0.61, 7.428, 10.054], [8.362, 2.306, 6.766], [5.637, -0.117, 12.081], [4.749, 7.971, 5.357], [0.517, 7.113, 5.896], [4.431, 6.442, 5.742], [7.745, 7.207, 9.922], [0.293, 8.938, 7.894], [9.776, 2.901, 10.557], [5.069, 9.499, 5.816], [5.15, 0.409, 19.576], [8.826, 3.708, 17.872], [5.749, 9.07, 19.054], [3.679, 9.167, 21.543], [4.796, 7.418, 21.831], [6.161, 0.416, 23.304], [6.152, 7.965, 14.801], [3.678, 5.672, 21.543], [4.794, 0.417, 21.829], [2.685, 1.79, 18.162], [4.891, 3.985, 19.7], [7.46, 9.161, 22.932], [3.679, 2.17, 21.541], [4.791, 7.381, 19.706], [8.929, 5.664, 21.543], [6.206, 2.162, 21.345], [8.604, 0.411, 23.354], [7.844, 5.839, 15.236], [1.214, 8.881, 19.312], [2.211, 9.166, 22.936], [0.395, 8.52, 15.79], [3.355, 3.919, 23.355], [1.164, 6.851, 16.494], [6.75, 7.221, 17.773], [8.604, 3.91, 23.353], [4.794, 3.92, 21.829], [8.609, 7.413, 23.36], [7.456, 2.161, 22.93], [2.095, 10.563, 14.236], [8.974, 3.39, 15.847], [10.305, 1.98, 17.581], [2.208, 2.168, 22.931], [3.493, 0.221, 17.315], [0.912, 3.918, 23.305], [8.931, 9.161, 21.542], [9.003, 0.485, 18.353], [5.209, 9.586, 17.176], [10.048, 7.413, 21.835], [10.044, 3.913, 21.83], [0.96, 9.156, 21.352], [7.459, 5.662, 22.932], [2.088, 6.971, 19.14], [8.668, 7.666, 18.019], [3.36, 7.42, 23.362], [0.588, 5.623, 19.156], [1.939, 9.872, 16.262], [6.934, 4.282, 17.591], [10.429, 10.262, 14.653], [6.207, 9.159, 21.348], [6.167, 7.413, 23.305], [1.234, 2.53, 19.146], [1.679, 8.488, 14.045], [6.162, 3.916, 23.303], [2.208, 5.668, 22.935], [3.201, 3.407, 15.437], [0.956, 2.161, 21.347], [10.041, 3.824, 19.656], [6.145, 5.676, 16.568], [6.207, 5.663, 21.347], [2.475, 0.358, 12.34], [0.957, 5.662, 21.349], [5.166, 1.931, 16.77], [1.215, 1.869, 14.774], [3.355, 0.419, 23.354], [8.928, 2.16, 21.539], [0.982, 4.308, 17.487], [0.917, 7.412, 23.31], [0.913, 0.418, 23.305], [7.87, 2.051, 18.742], [3.827, 5.582, 19.269], [10.073, 7.449, 19.689], [10.045, 0.412, 21.83], [5.675, 9.816, 15.32], [2.206, 4.293, 19.582], [9.346, 4.722, 14.312], [1.263, 6.306, 12.381], [9.279, 5.725, 17.998], [5.058, 2.471, 14.962], [5.924, 2.293, 19.307], [2.193, 5.103, 15.932], [8.852, 8.23, 16.081], [9.858, 1.623, 15.287], [7.788, 9.402, 18.836], [10.364, 9.14, 17.76], [8.537, 0.602, 16.316], [7.926, 7.588, 14.14], [7.242, 6.038, 12.447], [9.35, 2.96, 13.292], [4.128, 5.583, 17.233], [5.652, 4.825, 12.942], [5.669, 4.54, 14.915], [7.911, 9.427, 13.049], [0.039, 0.415, 19.682], [6.624, 0.812, 14.298], [2.916, 9.558, 18.779], [0.739, 4.727, 14.751]]}, "run_times": ["melt and quench of 2 cells with the learned potential PET-MAD, 64 runs (168 atoms): 2,465 to 4,937 s each on 4 vCPUs (AMD EPYC, Intel Xeon).", "r²SCAN relaxation, 128 runs (168 atoms): 427 to 2,432 s each on 16 vCPUs (AMD EPYC, Intel Xeon).", "HSE06 single point, 4 runs (168 atoms): 837 to 1,033 s each on 16 vCPUs (AMD EPYC)."]}